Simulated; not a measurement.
{"series": "Hyperfine couplings: added H atoms in amorphous In–Ga–Zn oxides in which Zn is 1/3 of the cations", "what_changes": "how much of the rest is Ga, in place of In, and the rate of cooling where the members' names differ in it", "about": "These values are gathered from the members' own records, and the series may have further members that aren't given here. A pair of members is compared in the methods that have both. The methods disagree on it if two put it in opposite orders, each by more than any stated margin, and it's otherwise too close to tell if one is within that margin. Signs are counted likewise. A percentage is null where the mean size is within the margin. Agreement between methods doesn't show that they're right.", "quantities": [{"quantity": "the mean over a film of the standard deviation of the whole ESR pattern at charge 0 (with a neutral H atom or a hole on O), in mT", "methods_and_checks": ["Plane-wave PAW DFT in VASP 6.6.1, with the potentials In_d, Ga_d_GW, Zn, O and H, at 450 eV, in a periodic amorphous cell of about 72 metal atoms, made self-consistent at the one k-point (¼, ¼, ¼). Each run begins with a rough one in PBEsol, which in a charged cell gives a BRMIX warning, as it starts from neutral atoms. Every run is a single point at a structure that r²SCAN relaxed in our DFT code, in a cell that a learned potential had quenched. A defect's structure is a minimum from a search about one site. It needn't be the lowest there, nor its charge the stable one. The cell has one defect for about 100 O, and a uniform background cancels any charge. Its O are matched to the perfect film's by the least movement, which also names any vacant site, and a distance from the defect is from the nearest of that site and its H. r²SCAN and LAK are meta-GGAs, and HSE06 is a screened hybrid. A hyperfine coupling, as ESR or ENDOR sees it, is between the cell's one unpaired electron and a nucleus, with the atoms at rest, scalar relativity and no spin–orbit coupling. It has an isotropic (Fermi contact) part and a dipolar one, and its principal values include both. The core's polarisation is included for O, and left out for the metals. The nuclear g-factors are 5.586 for ¹H, −0.758 for ¹⁷O, 1.231 for ¹¹⁵In, 1.344 for ⁶⁹Ga and 0.350 for ⁶⁷Zn, from PySCF's table. An atom's spin is that within its own sphere, so the atoms' spins add up to less than one, and H's small sphere holds only about 37% of a neutral H atom's. The spread is the share of the atoms over which the spin lies, by the participation ratio of their spins' sizes. The pattern's standard deviation is that in field of all the ESR lines together, resolved splittings included, from the couplings of all the cell's In, Ga and H, taken as those isotopes, over all directions, at a g of 2 and in a much greater field. It isn't one line's width, and where one nucleus gives most of it, ESR may see separate lines. In, Ga and Zn count as bonded to O within 2.65, 2.35 and 2.5 Å, and to H within 2.45, 2.2 and 2.25, and H to O within 1.3. Such a form is almost never the stable one, and many sites have none. Of about 2,100, 99% lay over the mean of the two neighbouring charges in HSE06, and a neutral H atom by 1.7 to 3.2 eV. In eight small radicals in r²SCAN, each element's largest principal values were on average within 3% of those of PySCF with all electrons. In another, whose spin lies in a p orbital of O, r²SCAN's isotropic part there was 50% too large, and HSE06's 4%. At a Zn with spin in its d shell, the core's term that is left out can exceed the isotropic coupling. In six defects' cells in r²SCAN, four k-points moved the largest isotropic coupling by at most 3%, though in three the gap closed, so a larger cell, which wasn't tried, might not hold the electron so. LAK's and HSE06's values are at r²SCAN's structure, and would differ at their own. No second code has repeated a film. Against the largest principal values at ten nuclei, of interstitial Zn in ZnSe, H in CaF₂, muonium in MgO and the radicals ZnH, GaO and InO, HSE06's median miss was 5%, with eight within 30%, which passes our bars of 15% and three quarters. r²SCAN's was 5%, and LAK's 6%. But the only Ga and In among them, in GaO and InO, were 46 and 68% too small in HSE06, 30 and 44% in r²SCAN, and 10 and 12% in LAK. We found no measured coupling of a vacancy, or in a film. Sites with no such form, which can be most of them, give no value. Two sites that lead to one form count once, and a quantity is over those that have it in all its methods. The methods share their atoms, so they can agree on a difference that is only the sample's scatter."], "members": [{"member": "In:Ga:Zn = 2:0:1, cooled at 30 K/ps", "note": "Over 4 values, with a standard error of about 2.6. In 4, the form relaxes to another structure in HSE06, and ionises.", "r²SCAN": 21.0, "LAK": 20.4, "HSE06": 23.5}, {"member": "In:Ga:Zn = 3:1:2, cooled at 10 K/ps", "note": "Over 9 values, with a standard error of about 2.5. In 9, the form relaxes to another structure in HSE06, and ionises.", "r²SCAN": 21.9, "LAK": 21.1, "HSE06": 24.8}, {"member": "In:Ga:Zn = 4:2:3, cooled at 10 K/ps", "note": "Over 4 values, with a standard error of about 1.8. In 3, the form relaxes to another structure in HSE06, and ionises.", "r²SCAN": 20.7, "LAK": 20.4, "HSE06": 21.9}, {"member": "In:Ga:Zn = 1:1:1, cooled at 10 K/ps", "note": "Over 17 values, with a standard error of about 1.0. In 9, the form relaxes to another structure in HSE06, and ionises. In 2, the form relaxes to another structure in HSE06.", "r²SCAN": 18.7, "LAK": 18.4, "HSE06": 21.0}, {"member": "In:Ga:Zn = 1:3:2, cooled at 10 K/ps", "note": "Over 9 values, with a standard error of about 3.2. In 5, the form relaxes to another structure in HSE06, and ionises.", "r²SCAN": 20.3, "LAK": 19.9, "HSE06": 21.7}, {"member": "In:Ga:Zn = 0:2:1, cooled at 10 K/ps", "note": "Over 4 values, with a standard error of about 2.3. In 1, the form relaxes to another structure in HSE06.", "r²SCAN": 14.7, "LAK": 14.5, "HSE06": 16.2}], "agreement": {"margin": 4.6, "all methods": {"on_each_member's_sign": {"agree": 6, "disagree": 0}, "on_each_pair's_order": {"agree": 4, "disagree": 0, "too_close_to_tell": 11}}, "LAK against r²SCAN": {"on_each_member's_sign": {"agree": 6, "disagree": 0}, "on_each_pair's_order": {"agree": 4, "disagree": 0, "too_close_to_tell": 11}, "mean_difference": -0.433, "mean_absolute_difference_as_percent_of_the_mean_size": 2.2, "mean_absolute_difference_in_changes_between_members_as_percent_of_their_mean_size": null}, "HSE06 against r²SCAN": {"on_each_member's_sign": {"agree": 6, "disagree": 0}, "on_each_pair's_order": {"agree": 4, "disagree": 0, "too_close_to_tell": 11}, "mean_difference": 1.97, "mean_absolute_difference_as_percent_of_the_mean_size": 10.1, "mean_absolute_difference_in_changes_between_members_as_percent_of_their_mean_size": null}}}, {"quantity": "the mean over a film of ¹H's isotropic coupling at an H that isn't a hydroxyl's at charge 0 (with a neutral H atom or a hole on O), in MHz", "methods_and_checks": ["Plane-wave PAW DFT in VASP 6.6.1, with the potentials In_d, Ga_d_GW, Zn, O and H, at 450 eV, in a periodic amorphous cell of about 72 metal atoms, made self-consistent at the one k-point (¼, ¼, ¼). Each run begins with a rough one in PBEsol, which in a charged cell gives a BRMIX warning, as it starts from neutral atoms. Every run is a single point at a structure that r²SCAN relaxed in our DFT code, in a cell that a learned potential had quenched. A defect's structure is a minimum from a search about one site. It needn't be the lowest there, nor its charge the stable one. The cell has one defect for about 100 O, and a uniform background cancels any charge. Its O are matched to the perfect film's by the least movement, which also names any vacant site, and a distance from the defect is from the nearest of that site and its H. r²SCAN and LAK are meta-GGAs, and HSE06 is a screened hybrid. A hyperfine coupling, as ESR or ENDOR sees it, is between the cell's one unpaired electron and a nucleus, with the atoms at rest, scalar relativity and no spin–orbit coupling. It has an isotropic (Fermi contact) part and a dipolar one, and its principal values include both. The core's polarisation is included for O, and left out for the metals. The nuclear g-factors are 5.586 for ¹H, −0.758 for ¹⁷O, 1.231 for ¹¹⁵In, 1.344 for ⁶⁹Ga and 0.350 for ⁶⁷Zn, from PySCF's table. An atom's spin is that within its own sphere, so the atoms' spins add up to less than one, and H's small sphere holds only about 37% of a neutral H atom's. The spread is the share of the atoms over which the spin lies, by the participation ratio of their spins' sizes. The pattern's standard deviation is that in field of all the ESR lines together, resolved splittings included, from the couplings of all the cell's In, Ga and H, taken as those isotopes, over all directions, at a g of 2 and in a much greater field. It isn't one line's width, and where one nucleus gives most of it, ESR may see separate lines. In, Ga and Zn count as bonded to O within 2.65, 2.35 and 2.5 Å, and to H within 2.45, 2.2 and 2.25, and H to O within 1.3. Such a form is almost never the stable one, and many sites have none. Of about 2,100, 99% lay over the mean of the two neighbouring charges in HSE06, and a neutral H atom by 1.7 to 3.2 eV. In eight small radicals in r²SCAN, each element's largest principal values were on average within 3% of those of PySCF with all electrons. In another, whose spin lies in a p orbital of O, r²SCAN's isotropic part there was 50% too large, and HSE06's 4%. At a Zn with spin in its d shell, the core's term that is left out can exceed the isotropic coupling. In six defects' cells in r²SCAN, four k-points moved the largest isotropic coupling by at most 3%, though in three the gap closed, so a larger cell, which wasn't tried, might not hold the electron so. LAK's and HSE06's values are at r²SCAN's structure, and would differ at their own. No second code has repeated a film. Against the largest principal values at ten nuclei, of interstitial Zn in ZnSe, H in CaF₂, muonium in MgO and the radicals ZnH, GaO and InO, HSE06's median miss was 5%, with eight within 30%, which passes our bars of 15% and three quarters. r²SCAN's was 5%, and LAK's 6%. But the only Ga and In among them, in GaO and InO, were 46 and 68% too small in HSE06, 30 and 44% in r²SCAN, and 10 and 12% in LAK. We found no measured coupling of a vacancy, or in a film. Sites with no such form, which can be most of them, give no value. Two sites that lead to one form count once, and a quantity is over those that have it in all its methods. The methods share their atoms, so they can agree on a difference that is only the sample's scatter."], "members": [{"member": "In:Ga:Zn = 2:0:1, cooled at 30 K/ps", "note": "Over 4 values, with a standard error of about 40. In 4, the form relaxes to another structure in HSE06, and ionises.", "r²SCAN": 835.0, "LAK": 823.0, "HSE06": 928.0}, {"member": "In:Ga:Zn = 3:1:2, cooled at 10 K/ps", "note": "Over 9 values, with a standard error of about 100. In 9, the form relaxes to another structure in HSE06, and ionises.", "r²SCAN": 788.0, "LAK": 777.0, "HSE06": 882.0}, {"member": "In:Ga:Zn = 4:2:3, cooled at 10 K/ps", "note": "Over 4 values, with a standard error of about 87. In 3, the form relaxes to another structure in HSE06, and ionises.", "r²SCAN": 845.0, "LAK": 840.0, "HSE06": 905.0}, {"member": "In:Ga:Zn = 1:1:1, cooled at 10 K/ps", "note": "Over 17 values, with a standard error of about 53. In 9, the form relaxes to another structure in HSE06, and ionises. In 2, the form relaxes to another structure in HSE06.", "r²SCAN": 866.0, "LAK": 856.0, "HSE06": 952.0}, {"member": "In:Ga:Zn = 1:3:2, cooled at 10 K/ps", "note": "Over 9 values, with a standard error of about 94. In 5, the form relaxes to another structure in HSE06, and ionises.", "r²SCAN": 896.0, "LAK": 887.0, "HSE06": 970.0}, {"member": "In:Ga:Zn = 0:2:1, cooled at 10 K/ps", "note": "Over 4 values, with a standard error of about 125. In 1, the form relaxes to another structure in HSE06.", "r²SCAN": 811.0, "LAK": 799.0, "HSE06": 891.0}], "agreement": {"margin": 177.0, "all methods": {"on_each_member's_sign": {"agree": 6, "disagree": 0}, "on_each_pair's_order": {"agree": 0, "disagree": 0, "too_close_to_tell": 15}}, "LAK against r²SCAN": {"on_each_member's_sign": {"agree": 6, "disagree": 0}, "on_each_pair's_order": {"agree": 0, "disagree": 0, "too_close_to_tell": 15}, "mean_difference": -9.83, "mean_absolute_difference_as_percent_of_the_mean_size": 1.2, "mean_absolute_difference_in_changes_between_members_as_percent_of_their_mean_size": null}, "HSE06 against r²SCAN": {"on_each_member's_sign": {"agree": 6, "disagree": 0}, "on_each_pair's_order": {"agree": 0, "disagree": 0, "too_close_to_tell": 15}, "mean_difference": 81.2, "mean_absolute_difference_as_percent_of_the_mean_size": 9.7, "mean_absolute_difference_in_changes_between_members_as_percent_of_their_mean_size": null}}}, {"quantity": "the mean over a film of ⁶⁷Zn's isotropic coupling at the metal with the most spin at charge 0 (with a neutral H atom or a hole on O), in MHz", "methods_and_checks": ["Plane-wave PAW DFT in VASP 6.6.1, with the potentials In_d, Ga_d_GW, Zn, O and H, at 450 eV, in a periodic amorphous cell of about 72 metal atoms, made self-consistent at the one k-point (¼, ¼, ¼). Each run begins with a rough one in PBEsol, which in a charged cell gives a BRMIX warning, as it starts from neutral atoms. Every run is a single point at a structure that r²SCAN relaxed in our DFT code, in a cell that a learned potential had quenched. A defect's structure is a minimum from a search about one site. It needn't be the lowest there, nor its charge the stable one. The cell has one defect for about 100 O, and a uniform background cancels any charge. Its O are matched to the perfect film's by the least movement, which also names any vacant site, and a distance from the defect is from the nearest of that site and its H. r²SCAN and LAK are meta-GGAs, and HSE06 is a screened hybrid. A hyperfine coupling, as ESR or ENDOR sees it, is between the cell's one unpaired electron and a nucleus, with the atoms at rest, scalar relativity and no spin–orbit coupling. It has an isotropic (Fermi contact) part and a dipolar one, and its principal values include both. The core's polarisation is included for O, and left out for the metals. The nuclear g-factors are 5.586 for ¹H, −0.758 for ¹⁷O, 1.231 for ¹¹⁵In, 1.344 for ⁶⁹Ga and 0.350 for ⁶⁷Zn, from PySCF's table. An atom's spin is that within its own sphere, so the atoms' spins add up to less than one, and H's small sphere holds only about 37% of a neutral H atom's. The spread is the share of the atoms over which the spin lies, by the participation ratio of their spins' sizes. The pattern's standard deviation is that in field of all the ESR lines together, resolved splittings included, from the couplings of all the cell's In, Ga and H, taken as those isotopes, over all directions, at a g of 2 and in a much greater field. It isn't one line's width, and where one nucleus gives most of it, ESR may see separate lines. In, Ga and Zn count as bonded to O within 2.65, 2.35 and 2.5 Å, and to H within 2.45, 2.2 and 2.25, and H to O within 1.3. Such a form is almost never the stable one, and many sites have none. Of about 2,100, 99% lay over the mean of the two neighbouring charges in HSE06, and a neutral H atom by 1.7 to 3.2 eV. In eight small radicals in r²SCAN, each element's largest principal values were on average within 3% of those of PySCF with all electrons. In another, whose spin lies in a p orbital of O, r²SCAN's isotropic part there was 50% too large, and HSE06's 4%. At a Zn with spin in its d shell, the core's term that is left out can exceed the isotropic coupling. In six defects' cells in r²SCAN, four k-points moved the largest isotropic coupling by at most 3%, though in three the gap closed, so a larger cell, which wasn't tried, might not hold the electron so. LAK's and HSE06's values are at r²SCAN's structure, and would differ at their own. No second code has repeated a film. Against the largest principal values at ten nuclei, of interstitial Zn in ZnSe, H in CaF₂, muonium in MgO and the radicals ZnH, GaO and InO, HSE06's median miss was 5%, with eight within 30%, which passes our bars of 15% and three quarters. r²SCAN's was 5%, and LAK's 6%. But the only Ga and In among them, in GaO and InO, were 46 and 68% too small in HSE06, 30 and 44% in r²SCAN, and 10 and 12% in LAK. We found no measured coupling of a vacancy, or in a film. Sites with no such form, which can be most of them, give no value. Two sites that lead to one form count once, and a quantity is over those that have it in all its methods. The methods share their atoms, so they can agree on a difference that is only the sample's scatter."], "members": [{"member": "In:Ga:Zn = 2:0:1, cooled at 30 K/ps", "note": "Over 4 values, with a standard error of about 12. In 4, the form relaxes to another structure in HSE06, and ionises.", "r²SCAN": -51.0, "LAK": -51.0, "HSE06": -50.0}, {"member": "In:Ga:Zn = 3:1:2, cooled at 10 K/ps", "note": "Over 8 values, with a standard error of about 8. In 8, the form relaxes to another structure in HSE06, and ionises.", "r²SCAN": -37.0, "LAK": -36.0, "HSE06": -42.0}, {"member": "In:Ga:Zn = 1:1:1, cooled at 10 K/ps", "note": "Over 17 values, with a standard error of about 6. In 9, the form relaxes to another structure in HSE06, and ionises. In 2, the form relaxes to another structure in HSE06.", "r²SCAN": -38.0, "LAK": -40.0, "HSE06": -37.0}, {"member": "In:Ga:Zn = 1:3:2, cooled at 10 K/ps", "note": "Over 8 values, with a standard error of about 9. In 5, the form relaxes to another structure in HSE06, and ionises.", "r²SCAN": -26.0, "LAK": -27.0, "HSE06": -24.0}, {"member": "In:Ga:Zn = 0:2:1, cooled at 10 K/ps", "note": "Over 4 values, with a standard error of about 10. In 1, the form relaxes to another structure in HSE06.", "r²SCAN": -58.0, "LAK": -60.0, "HSE06": -60.0}], "agreement": {"margin": 17.0, "all methods": {"on_each_member's_sign": {"agree": 5, "disagree": 0}, "on_each_pair's_order": {"agree": 4, "disagree": 0, "too_close_to_tell": 6}}, "LAK against r²SCAN": {"on_each_member's_sign": {"agree": 5, "disagree": 0}, "on_each_pair's_order": {"agree": 4, "disagree": 0, "too_close_to_tell": 6}, "mean_difference": -0.8, "mean_absolute_difference_as_percent_of_the_mean_size": 2.9, "mean_absolute_difference_in_changes_between_members_as_percent_of_their_mean_size": null}, "HSE06 against r²SCAN": {"on_each_member's_sign": {"agree": 5, "disagree": 0}, "on_each_pair's_order": {"agree": 4, "disagree": 0, "too_close_to_tell": 6}, "mean_difference": -0.6, "mean_absolute_difference_as_percent_of_the_mean_size": 5.2, "mean_absolute_difference_in_changes_between_members_as_percent_of_their_mean_size": null}}}]}